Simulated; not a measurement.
{"formula": "Co3TeO6", "space_group": "R3", "property": "spontaneous polarisation and its reversal", "method": {"name": "r²SCAN+U (U = 2.3 eV on Co), with a search for a non-polar structure from which the Berry phase could be followed, at 0 K", "program": "The DFT code, with our own scripts for that search", "known_error": "The error of these figures isn't known, since our tests against measurement counted no such run."}, "notes": ["Of three far references that were found, DFT was given only the one that a learned potential, PET-OMat, chose after relaxing each itself. No value here is the potential's.", "References were sought only in the cell of the crystal's magnetic order. An antipolar order that needs a larger cell wasn't tried, and could lie far lower, even below the crystal.", "The search can miss a real ferroelectric, as in our tests it did NaNO₂, which reverses by turning its groups.", "The values leave out spin–orbit coupling.", "The remaining notes are on the crystal's structure and ground state.", "In our tests on oxides, the gap in r²SCAN with a U missed measured ones by 0.5 eV on average, and was about as often too wide as too narrow.", "r²SCAN+U can choose the wrong magnetic order, or give one to a crystal that really has none."], "caution": "Some of these results are doubtful; see the notes after them.", "values": {"spontaneous_polarisation_μC_per_cm2": null, "switching_barrier_upper_bound_meV_per_atom": null, "polar_well_depth_upper_bound_meV_per_atom": null, "ideal_switching_field_upper_bound_MV_per_cm": null}, "structure": {"cell": {"a": 5.208, "c": 13.8}, "sites": [["Co", "3a", 0, 0, 0], ["Co", "3a", 0, 0, 0.2141], ["Co", "3a", 0, 0, 0.4925], ["Te", "3a", 0, 0, 0.7029], ["O", "9b", 0.033, 0.3347, 0.7736], ["O", "9b", 0.0468, 0.6756, 0.2802]], "relaxed_in": "r²SCAN+U (U = 2.3 eV on Co)", "starting_structure": "a calculated one from the Open Quantum Materials Database"}, "ground_state": {"method": "r²SCAN+U", "program": "dft", "energy_above_hull_meV_per_atom": 7, "magnetic_order": "antiferromagnetic", "kind_of_order_is_decided_in_this_method": false}, "notes_on_the_results": {"notes": ["This run failed a check, so its figures are only in these notes, as calculated, and aren't given as values. The non-polar structure that was found is so distant that, without a firm path to it, it says little of the polar well.", "No polarisation or barrier is given. The reference is a non-polar structure halfway to the reversed crystal, but a point on the way to it couldn't be calculated. Each atom is taken straight to a nearby place of its kind in the reversed copy, so routes on which a group turns far, and most on which layers slide, aren't tried.", "Relaxed with its symmetry held, the reference has space group C2/m, and came out 78.7 meV per atom above the crystal.", "With its own axes and origin, it has a = 5.164 Å, b = 9.325 Å, c = 5.04 Å and beta = 106.15°, with Co at 2a (0, 0, 0), Co at 4h (0, 0.172, 0.5), Te at 2d (0, 0.5, 0.5), O at 4i (0.2329, 0, 0.7124) and O at 8j (0.2219, 0.3533, 0.7225).", "This reference did relax, but we give no depth for the polar well where a calculation on its route failed or is in doubt.", "The search found only far references, which take a large shear, or a shift of over 1.2 Å for some atom or 0.56 Å as a root mean square. A real crystal may well not switch by so long a route.", "With a U this crystal's electrons have several states, which weren't searched again in the reference. That could therefore lie lower, so its energy, the well's depth and the field aren't given as values. Where a reference slides back into the crystal, it is relaxed again from a symmetric filling of the orbitals, which can leave it tens of meV per atom too high.", "The remaining notes are on the crystal's structure and ground state.", "The crystal lies 7 meV per atom above another structure of this formula, a measured one (COD 2015468) in space group C2/c.", "The magnetic order is undecided, since the lowest states are too close to rank with confidence.", "The gap depends on the order: in r²SCAN+U and on the same k-points, another state, with a net moment of 3.0 μB per formula unit, has a gap that is 0.21 eV narrower."]}, "run_times": {"this_property": ["The learned potential PET-OMat, screening of polarisation-switching paths (20 atoms, 3 paths): 41 s on 4 vCPUs (AMD EPYC).", "r²SCAN+U relaxation, 2 runs (20 atoms, 60 k-points, spin-polarised): 19 s (2 steps) and 39 s (11 steps) on 16 vCPUs (AMD EPYC).", "r²SCAN+U single point (20 atoms, 196 k-points, spin-polarised): 66 s on 16 vCPUs (AMD EPYC).", "r²SCAN+U single point with band energies, 2 runs (20 atoms, 196 k-points, spin-polarised): 66 s (bands at 44 k-points) and 88 s (bands at 170 k-points) on 16 vCPUs (AMD EPYC).", "r²SCAN+U single point with Berry-phase polarisation, 6 runs (20 atoms, 5×5×5 k-mesh, spin-polarised): 35 to 51 s each on 16 vCPUs (AMD EPYC), summing to 4.4 min.", "r²SCAN+U single point with Berry-phase polarisation, with its SCF unconverged, 2 runs (20 atoms, 5×5×5 k-mesh, spin-polarised): 3.6 to 5.8 min each on 16 vCPUs (AMD EPYC).", "Together these used 5.0 vCPU-hours."]}}